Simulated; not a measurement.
{"formula": "WN", "space_group": "P-6m2", "property": "barrier to an atom's migration", "of": {"atom": "N", "mechanism": "vacancy", "path": "the easiest"}, "method": {"name": "r²SCAN in a supercell, on paths from nudged elastic bands in the learned potential PET-MAD", "program": "The DFT code, with UPET 0.3.1 and ASE 3.30 for the paths"}, "notes": ["The barrier is the least energy, above the lowest form of one isolated vacancy, at which the hops that were found join into an endless path. The energy to make the vacancy, its binding to other defects, and zero-point motion are left out.", "The supercell has 54 atoms and repeats every 8.6 Å, with the crystal's lattice held. The vacancy is neutral, since the crystal is a metal.", "The potential's own values come from structures that the learned potential PET-MAD relaxed and DFT didn't. The potential was trained on r²SCAN.", "Within one search, any second potential only recalculates the energies, with no atom moved, and its figures aren't given here.", "The search follows a limited number of forms and hops, and can miss a lower path.", "Fixed settings of the search for hops, unless a run says otherwise: BFGS relaxes the defect's forms to 0.015 eV/Å or for 150 steps, whichever comes first. A band starts with 5 to 9 images between its ends, and has springs of 1 eV/Å² and the improved tangent. FIRE moves it to 0.3 eV/Å or for 25 steps, and then, with its top image climbing and looser limits for the others, to 0.04 eV/Å or for 80 steps. A band that passes a resting place is split there. A top image that hasn't settled is then moved on its own, by BFGS. A hop is given up if its ends relax to other places, if over 0.12 eV/Å is left on its top image, or if an atom jumps over 2.2 Å between images. In a larger cell BFGS relaxes each form and saddle to 0.01 eV/Å or for 110 steps, with a saddle kept from moving along its band. Any band still running 120 minutes into the search is stopped, and so is any relaxation at 180 minutes.", "Fixed settings of DFT's correction of a hop: it takes up to 10 quasi-Newton steps, which start from the potential's force constants and move no atom over 0.2 Å. They end once the next is predicted to change the energy by under 0.02 eV, or 0.06 after the last that is allowed, and that change is added. A saddle whose first forces reach 0.15 eV/Å (rms) is also tested by a step off it.", "The values leave out spin–orbit coupling.", "The remaining notes are on the crystal's structure and ground state.", "A real form can lie above another if it is made at high pressure or temperature. DFT can also misrank two forms, as r²SCAN puts rutile above anatase, and hcp Co above bcc."], "caution": "Some of these results are doubtful; see the notes after them.", "values": {"barrier_eV": 1.51, "path_crosses_the_crystal": "in the ab plane", "hops_calculated_in_DFT": [{"between": "two N sites", "length_Å": 2.85, "direction": "along a", "saddle_above_the_lowest_form_eV": 1.51}], "neighbours_of_the_moving_atom": {"at_the_limiting_saddle": "4 W at 1.97 to 2.11 Å and 1 N at 2.39 Å", "nearest_other_atom_there": "W at 2.73 Å", "nearest_W_there_had_they_not_moved": "1.90 to 2.18 Å", "nearest_W_when_it_is_on_its_lattice_site": "6 at 2.19 Å"}, "by_the_learned_potential_alone": {"barrier_without_size_correction_eV": null, "energies_along_the_limiting_hop_without_size_correction_eV": [0.0, 0.34, 1.32, 1.87, 1.14, 1.22, 1.26, 1.19, 1.13, 1.27, 1.87, 1.0, 0.0], "limiting_hop_bows_by_Å": 0.7}}, "structure": {"cell": {"a": 2.852, "c": 2.891}, "sites": [["W", "1a", 0, 0, 0], ["N", "1d", "1/3", "2/3", 0.5]], "relaxed_in": "r²SCAN", "starting_structure": "a calculated one from the Materials Project"}, "ground_state": {"method": "r²SCAN", "program": "dft", "energy_above_hull_meV_per_atom": 326, "magnetic_order": "none"}, "notes_on_the_results": {"notes": ["The barrier isn't corrected for the strain between the defect and its periodic copies, which is often worth 0.1 eV. The potential's correction, from a cell of 324 atoms (14.8 Å), wasn't applied, since its energies, on structures that it relaxed and DFT didn't, shift there against each other by up to 0.58 eV, which is more than strain would explain, so the cell's size may matter more than usual.", "In the potential, and before any correction for the cell's size, the limiting hop has a resting place on the way, 0.74 eV below the saddle.", "On the potential's vacancy and saddle, r²SCAN found forces of 0.39 eV/Å (rms). Relaxing them in r²SCAN moved atoms by up to 0.09 Å. That took 2 steps for the vacancy and 2 steps for the saddle.", "No barrier is given for all three directions, since DFT didn't settle the saddle in 10 steps from the learned potential's structure.", "The potential's own barrier has no value, since the top of a hop that may decide the barrier changes from 1.87 to 1.29 eV between supercells of 54 and 324 atoms. Taken as they stand, its energies give 1.87 eV in this supercell.", "The remaining notes are on the crystal's structure and ground state.", "The crystal lies 326 meV per atom above another structure of this formula, one from OQMD in space group Pm-3m."]}, "run_times": {"this_property": ["The learned potential PET-MAD, relaxations and nudged elastic bands for a vacancy's hops (53 atoms, at least 3 paths, minima and saddles relaxed again with 323 atoms): 4.6 min on 16 vCPUs (AMD EPYC).", "The learned potential PET-MAD, finite-difference Hessian to precondition DFT's steps, 2 runs (53 atoms): 45 to 52 s each on 4 vCPUs (AMD EPYC).", "r²SCAN single point, 7 runs (53 atoms, 5×5×5 k-mesh): 22 s to 3.1 min each on 16 vCPUs, summing to 8.3 min.", "Together these used 3.6 vCPU-hours."]}}